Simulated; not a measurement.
{"formula": "Na2UBr6", "space_group": "P-3m1", "property": "a calculation that gave no result", "of": {"calculation": "the phonons' Boltzmann equation", "settings": {"functional": "r2SCAN+U", "temperature": 300, "grain": 100}}, "method": {"name": "the phonons' Boltzmann equation, for the crystal as relaxed in r²SCAN+U (U = 1 eV on uranium)", "program": "dft"}, "notes": ["The remaining notes are on the crystal's structure and ground state.", "A real form can lie above another if it is made at high pressure or temperature. DFT can also misrank two forms, as r²SCAN puts rutile above anatase, and hcp Co above bcc.", "The ground state's moments on uranium are the spins alone, without the orbital moments that spin–orbit coupling brings. The real moments on uranium, and their order, may be quite different, or they may vanish.", "In our tests on UO₂, CeO₂ and CeF₃, the gap in r²SCAN+U was about 1 to 3 eV too narrow (against the measured gaps in Chen and Kaltsoyannis, J. Phys. Chem. C 126, 11426, 2022; Lukens et al., Chemical Science, 2023; and Itoh et al., Journal of Luminescence, 2009).", "With spin–orbit coupling a gap in r²SCAN+U is usually too narrow, so it needn't be nearer the real one than the gap without.", "r²SCAN+U can choose the wrong magnetic order, or give one to a crystal that really has none."], "caution": "The crystal's structure or ground state is in some doubt; see the notes after the results.", "structure": {"cell": {"a": 12.527, "c": 6.575}, "sites": [["Na", "6g", 0.3378, 0, 0], ["U", "1a", 0, 0, 0], ["U", "2d", "1/3", "2/3", 0.4994], ["Br", "6i", 0.1067, 0.8933, 0.239], ["Br", "6i", 0.2272, 0.7728, 0.7395], ["Br", "6i", 0.4393, 0.5607, 0.2559]], "relaxed_in": "r²SCAN+U (U = 1 eV on uranium)", "starting_structure": "a measured one from the Crystallography Open Database"}, "ground_state": {"method": "r²SCAN+U", "program": "dft", "energy_above_hull_meV_per_atom": 10, "magnetic_order": "ferromagnetic", "kind_of_order_is_decided_in_this_method": false}, "notes_on_the_results": {"notes": ["It was stopped before it finished.", "The remaining notes are on the crystal's structure and ground state.", "The crystal lies 10 meV per atom above another structure of this formula, one built by analogy with a form of Li₂UBr₆, in space group P-31m.", "The magnetic order is undecided, since the lowest states are too close to rank with confidence.", "An order of the f orbitals shifts atoms by up to 0.02 Å, which is averaged out in the structure that is given."]}, "run_times": {"this_calculation": ["Drawing of randomly displaced supercells: 1 s on 4 vCPUs (AMD EPYC).", "PBEsol+U single point, 2 runs (27 atoms, 12 k-points, spin-polarised): 47 s to 4.2 min each on 4 vCPUs (AMD EPYC).", "PBEsol+U search for the lowest filling of the orbitals (27 atoms, 9 k-points, spin-polarised, light settings): 6.2 min on 4 vCPUs (AMD EPYC).", "r²SCAN+U single point, with its SCF unconverged, 25 runs (spin-polarised): from 16 min (81 atoms, 4 k-points) to 1.7 h (135 atoms, 2 k-points) on 16 vCPUs, summing to 22 h.", "r²SCAN+U single point, with its SCF unconverged, 4 runs (135 atoms, 4 k-points, spin-polarised): 28 to 37 min each on 32 vCPUs (AMD EPYC), summing to 2.2 h.", "r²SCAN+U single point, 24 runs (spin-polarised): from 13 min (81 atoms, 4 k-points) to 97 min (135 atoms, 2 k-points) on 16 vCPUs, summing to 19 h.", "r²SCAN+U single point, 14 runs (spin-polarised): from 24 min to 2.6 h (both of those: 135 atoms, 4 k-points) on 32 vCPUs, summing to 15 h.", "PBEsol+U relaxation, 2 runs (27 atoms, spin-polarised): 3.2 min (45 k-points, 2 steps) and 6.0 min (12 k-points, 11 steps) on 16 vCPUs.", "PBEsol+U single point with band energies, 2 runs (27 atoms, 45 k-points, spin-polarised): 55 s (bands at 13 k-points) and 68 s (bands at 38 k-points) on 16 vCPUs (AMD EPYC).", "PBEsol+U DFPT permittivity and Born charges with their ground state (27 atoms, 24 k-points, 48-point k-mesh for the field's response in a reduced basis, spin-polarised): 11 min on 16 vCPUs (AMD EPYC).", "Together these used 1223 vCPU-hours."]}}